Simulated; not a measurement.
{"property": "binding energies and charge levels of a defect pair", "host": "wurtzite ZnO", "formula": "ZnO", "space_group": "P6_3mc", "defect": "F on a site of O next to Si on a site of Zn", "symbol": "F_O–Si_Zn", "method": "The defects' values and the gaps are calculated by DFT, and not measured. The main ones are the hybrid HSE06's, with PBE0's and r²SCAN's beside them where those were obtained. The program is the DFT code, a plane-wave PAW code, at 420 eV, with one mean-value k-point in each supercell. In every functional the cell is held at r²SCAN's lattice, and the host's sites and the distances between them are r²SCAN's. At each charge r²SCAN relaxed many starts in the small cell (sites, bonds made or broken, spins and random moves), and the best of those in the main cell. HSE06 then relaxed the best few at the charges that might be stable, with further starts where a carrier might settle on one atom. PBE0, whose gap is wider, relaxed HSE06's lowest states again. Charged cells have Kumagai and Oba's correction (Phys. Rev. B 89, 195205), by our own code, with the static permittivity. Band edges are the perfect crystal's in the same functional, a hybrid's from a coarse mesh plus r²SCAN's change to a fine one, and they aren't shifted to the measured gap. As a check of the size, r²SCAN's lowest structures were relaxed again in the large cell. There is no spin–orbit coupling, dispersion term or vibrational energy. Each run's spin is collinear and fixed. Open shells with no net spin were tried only on dangling bonds in a covalent crystal, or where some moments had turned over by themselves. Holes on separate anions were mostly tried only with parallel spins, so their net spin is undecided.", "known_error": "Against 60 measured levels of pairs, most of them in Si and none a deep one in an oxide, this method's HSE06 missed by 0.09 eV on average and by at most 0.42, so close levels or spins may be in the wrong order, and 14 of the 60 came out metastable or at or beyond a band's edge. Against 18 measured binding energies HSE06 missed by 0.21 eV on average and by at most 0.74, nearly always binding too strongly. Other functionals' values weren't checked against measurements. Levels in wide-gap oxides and nitrides are probably less sure, since they move with the share of exact exchange. The large cell moved about 95% of r²SCAN's levels and bindings by 0.09 eV or less, though it tends to move a layered host's further. Searching 61 defects again, with three times the random moves, found a lower state in HSE06 for 5 of them, by 0.2 to 0.5 eV, and at 7 of 183 stable charges.", "definitions": "The two parts are nearest neighbours of their kinds of site, except where an atom has left its site and joins them, and an interstitial lies beside its partner or on an atom beside it. A binding energy is the separate parts' energy less the pair's, so it's positive where they attract. At a fixed charge the parts share it in the cheapest way that their counted states allow, which may leave a hole (h⁺) or an electron (e⁻) to the crystal. At a given Fermi level each has its own stable charge, and electrons come and go at that level. A neutral defect is the lowest of its neutral state and its charged ones with their carriers given to the crystal, at the band's edge or self-trapped. Each charge has the lowest sites, shape and spin that were found for it, so a level may join states on unlike sites. Levels are thermodynamic. Stable charges, structures and unlabelled values are HSE06's. A level at or just beyond an edge is of a localised state, and may lie inside the real gap, above all where HSE06's is too narrow. Another functional's values are for the same charges, from its own valence band, and may lie outside its own gap. They're left out where no such state was obtained in it, or its lowest isn't counted. A state isn't counted if a carrier has over 30% of its weight spread on the far half of the atoms, so shallow, hydrogen-like levels are missing, and such a donor or acceptor shows as charged across the gap. Nor is one in which the host breaks down at an extreme charge, by joining its anions with more holes than the parts bring or by further atoms leaving their sites, though most that have a milder charge's shape do count, as do most pairs with v_O at +2. Such states weren't searched in full. A state's energy is its cell's less the perfect cell's, with its electrons exchanged at the valence band's top and no reservoir for its atoms. Its nearest atoms are in Å from its middle. An atom's moment is the spin in its share of the cell, which can be a neighbour's dangling bond's. A small v is a vacancy.", "notes_with_values_in_HSE06_unless_they_name_another_method": ["Some of these results are doubtful; see the notes after them."], "band_gap_eV": {"HSE06": 2.53, "PBE0": 3.21, "r2SCAN": 1.24}, "binding_energies": {"at_fixed_charge": [{"reaction": "F_O(+1) + Si_Zn(+2) → F_O–Si_Zn(+3)", "binding_eV": {"HSE06": -1.4, "PBE0": -1.4, "r2SCAN": -1.42, "r2SCAN_in_the_large_cell": -1.44}}], "by_fermi_level_in_HSE06": [{"fermi_level": "the valence band's top", "reaction": "F_O(+1) + Si_Zn(+2) → F_O–Si_Zn(+3)", "binding_eV": {"HSE06": -1.4}}, {"fermi_level": "mid-gap", "reaction": "F_O(+1) + Si_Zn(+2) → F_O–Si_Zn(+3)", "binding_eV": {"HSE06": -1.4}}, {"fermi_level": "the conduction band's bottom", "reaction": "F_O(+1) + Si_Zn(+2) → F_O–Si_Zn(+3)", "binding_eV": {"HSE06": -1.4}}], "between_neutral_defects_in_HSE06": {"binding_eV": {"HSE06": -1.4}, "with_their_carriers_in_the_crystal": ["F_O–Si_Zn(+3)", "F_O(+1)", "Si_Zn(+2)"]}, "further_apart_in_r2SCAN": {"charge": 3, "about": "Some pairings beyond nearest neighbours, on the nearest pair's kinds of site, each relaxed once at its spin, with no search. A negative energy means that it's bound more strongly.", "pairings": [{"sites_apart_Å": 3.23, "energy_above_the_nearest_pair_eV": {"r2SCAN": -0.61}}, {"sites_apart_Å": 3.79, "energy_above_the_nearest_pair_eV": {"r2SCAN": -0.7}}, {"sites_apart_Å": 3.79, "energy_above_the_nearest_pair_eV": {"r2SCAN": -0.69}}, {"sites_apart_Å": 4.57, "energy_above_the_nearest_pair_eV": {"r2SCAN": -0.78}}, {"sites_apart_Å": 4.57, "energy_above_the_nearest_pair_eV": {"r2SCAN": -0.76}}]}}, "stable_charges_in_HSE06": [3], "charge_transition_levels": [], "levels_at_or_just_beyond_an_edge_in_HSE06": [{"transition": "(+3/+1)", "above_valence_band_eV": {"HSE06": 2.63, "PBE0": 3.0, "r2SCAN": 1.6, "r2SCAN_in_the_large_cell": 1.59}, "below_conduction_band_in_HSE06_eV": -0.1, "below_conduction_band_in_PBE0_eV": 0.21}], "parts_alone": {"F_O": {"stable_charges_in_HSE06": [1], "charge_transition_levels": []}, "Si_Zn": {"stable_charges_in_HSE06": [2], "charge_transition_levels": []}}, "states": [{"method": "HSE06", "charge": 3, "stable_for_fermi_levels_eV": [0.0, 2.53], "net_spin_μB": 0, "structure": "One F lies on a 4-fold site of O, with 3 Zn at 2.07 Å. One Si lies 0.90 Å from a 4-fold site of Zn, with 4 O at 1.64 to 1.70 Å. Those two atoms are 3.03 Å apart. Of the host's other atoms, these have drawn apart: O–Zn from 1.98 to 3.08 Å.", "energy_eV": {"HSE06": 2433.682}, "of_which_Kumagai_Oba_correction_eV": 1.456, "nearest_atoms": ["F 0.00 0.00 1.51", "Si 0.00 0.00 -1.51", "O 0.00 -1.60 -1.19", "O -1.39 0.81 -1.19", "O 1.39 0.81 -1.19", "O 0.00 0.00 -3.21", "Zn 1.72 1.00 2.07", "Zn -1.72 1.00 2.07", "Zn 0.00 -1.99 2.07"], "next_state_found": {"method": "HSE06", "higher_by_eV": {"HSE06": 0.24}, "net_spin_μB": 0, "structure": "One F lies 0.50 Å from a 4-fold site of O, with 1 Si at 1.65 Å, 4 Zn at 2.57 to 3.12 Å and 7 O at 2.59 to 3.27 Å. One Si lies on a 4-fold site of Zn, with 3 O at 1.63 Å and 1 F at 1.65 Å. Those two atoms are 1.65 Å apart."}}, {"method": "HSE06", "charge": 1, "stable_for_fermi_levels_eV": null, "net_spin_μB": 0, "structure": "One F lies between the sites, with 3 Zn at 1.94 to 2.50 Å and 2 O at 2.44 Å. One Si lies on a 4-fold site of Zn, with 4 O at 1.64 to 1.69 Å. A 4-fold site of O is empty, 1.77 Å from the F and 3.49 Å from the Si. Those two atoms are 2.54 Å apart. Of the host's other atoms, these have drawn together: Zn–Zn from 3.21 to 2.60 Å. Of the host's other atoms, these have drawn apart: Zn–O from 1.98 to 3.09 Å, O–Zn from 1.98 to 2.67 Å and Zn–O from 1.98 to 3.08 Å.", "energy_eV": {"HSE06": 2438.94}, "of_which_Kumagai_Oba_correction_eV": 0.168}], "search": {"charges_tried": [-1, 0, 1, 2, 3], "r2SCAN_relaxations_in_the_small_cell": 295, "r2SCAN_relaxations_in_the_main_cell": 23, "HSE06_relaxations": 7}, "host_crystal": {"lattice": "relaxed in r²SCAN", "primitive_cell_Å": ["3.2351 0.0000 0.0000", "-1.6176 2.8017 0.0000", "0.0000 0.0000 5.2112"], "atoms_Å": ["Zn 0.0000 1.8678 5.2096", "Zn 1.6176 0.9339 2.6040", "O 0.0000 1.8678 1.9767", "O 1.6176 0.9339 4.5823"], "static_permittivity_in_r2SCAN_xx_yy_zz": [8.8, 8.8, 9.7], "supercells": {"small": {"atoms": 72, "nearest_image_Å": 10}, "main": {"atoms": 140, "nearest_image_Å": 12.4, "matrix": [[2, 4, -1], [1, -3, -1], [-4, -3, -1]], "k_point": [0.23, -0.23, 0.25]}, "large": {"atoms": 280, "nearest_image_Å": 16}}}, "notes_on_the_results": {"notes_with_values_in_HSE06_unless_they_name_another_method": ["F_O–Si_Zn(+1) has rearranged so that its parts' sites are 3.23 Å apart, against 1.97 Å for the nearest such sites, so its binding and levels aren't those of a plain pair on nearest sites. One on neighbouring sites was 0.43 eV higher."]}, "run_times": ["search of many r²SCAN relaxations, four at a time, in the small cell, 9 runs (72 atoms): 336 to 1,342 s each on 16 vCPUs (AMD EPYC).", "r²SCAN relaxation, in the main cell, 31 runs: 40 to 310 s each on 8 vCPUs (AMD EPYC, Intel Xeon).", "HSE06 band edges, in the primitive cell (4 atoms): 8 s on 32 vCPUs (AMD EPYC).", "r²SCAN band edges, in the primitive cell, 2 runs (4 atoms): 5 to 10 s each on 32 vCPUs (AMD EPYC).", "HSE06 relaxation, in the main cell, 8 runs: 5 to 17 s each on one H100.", "r²SCAN relaxation, in the large cell: 57 s on 32 vCPUs (AMD EPYC).", "r²SCAN relaxation, in the large cell, 2 runs: 6 s each on one H100.", "PBE0 relaxation, in the main cell, 3 runs: 5 to 6 s each on one H100.", "PBE0 band edges, in the primitive cell (4 atoms): 7 s on 32 vCPUs (AMD EPYC)."]}